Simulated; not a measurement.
{"formula": "RuAsTe", "space_group": "P2_1/c", "property": "lattice thermal conductivity", "of": {"temperature_K": 300}, "method": {"name": "the phonons' Boltzmann equation with three-phonon, four-phonon and isotope scattering, and wave-like tunnelling between branches, on forces from r²SCAN", "program": "The DFT code, phono3py 4.13 and FourPhonon 1.3, with our own scripts for the force constants", "known_error": "In our test of r²SCAN near 300 K on 44 crystals that are bonded in three dimensions, it lay typically 13% above single crystals' measured values and 50% above polycrystals', and one in ten was off by a factor of 2."}, "notes": ["The conductivity is a mean over directions, for the perfect lattice as it is at 0 K, whether or not that survives to this temperature.", "The force constants were fitted to the forces in 118 randomly displaced supercells, with Born charges found by perturbation theory with r²SCAN.", "The strongest bonds set the cubic forces' share, which says little of a loosely held atom.", "The carriers' medians are weighted by the heat that each mode carries, and that of the free path needn't be the product of the other two. These medians follow whichever modes still carry the heat, so more scattering can raise them.", "Branches are counted from the lowest at each wavevector.", "The phonons' mesh has 729 wavevectors, and a listed mode's share of the heat is that of all its equivalent wavevectors together. The modes nearest Γ also stand for the longer waves that the mesh misses, so their shares, and those of the lowest frequencies, depend on the mesh.", "Tunnelling between branches is in the conductivity, and is left out of the shares of the heat and of the medians.", "The grains' walls are taken to scatter every phonon. The values by axis within one grain include tunnelling.", "The crystal is taken as perfectly ordered, and any mixing of its elements on one kind of site, as in a solid solution, would usually lower the conductivity, and greatly if their masses differ widely.", "Wavevectors q are in the reciprocal axes of the conventional cell.", "The values leave out spin–orbit coupling.", "The remaining notes are on the crystal's structure and ground state.", "A crystal with this formula and space group has been made, but this one began from another, predicted structure, and needn't have the same arrangement of atoms."], "caution": "The crystal's structure or ground state is in some doubt; see the notes after the results.", "structure": {"cell": {"a": 6.357, "b": 6.332, "c": 6.471, "beta": 113.44}, "sites": [["Ru", "4e", 0.2361, 0.0077, 0.2115], ["As", "4e", 0.3585, 0.1365, 0.6153], ["Te", "4e", 0.1629, 0.6283, 0.3144]], "relaxed_in": "r²SCAN", "starting_structure": "a guess, made by putting other elements into a known structure and scaling its cell"}, "values": {"conductivity_W_per_m_K": 19, "conductivity_by_axis_W_per_m_K": {"a": 18, "b": 19, "c": 20}, "principal_conductivities_W_per_m_K": [17, 19, 20], "isotopically_pure_conductivity_W_per_m_K": 20, "conductivity_in_100_nm_grains_W_per_m_K": 10, "conductivity_by_axis_within_one_100_nm_grain_W_per_m_K": {"a": 9.6, "b": 11, "c": 11}, "frequency_below_which_heat_is_carried_in_100_nm_grains_cm-1": {"50%": 93, "90%": 179}, "percent_of_heat_by_the_lowest_three_branches_in_100_nm_grains": 55, "lattice_thermal_diffusivity_mm2_per_s": 9.6, "isochoric_heat_capacity_MJ_per_m3_K": 1.94, "heat_carriers": {"median_free_path_nm": 82, "median_speed_km_per_s": 2.8, "median_lifetime_ps": 27, "percent_of_heat_capacity_that_carries_half_the_heat": 2.4}, "frequency_below_which_heat_is_carried_cm-1": {"50%": 73, "90%": 166}, "percent_of_heat_by_frequency_cm-1": {"0 to 20": 4, "20 to 40": 16, "40 to 60": 15, "60 to 80": 21, "80 to 100": 16, "100 to 120": 8, "120 to 140": 5, "140 to 160": 3, "160 to 180": 6, "180 to 200": 3, "over 200": 3}, "percent_of_heat_by_branch": {"1": 29, "2": 20, "3": 22, "4": 4, "5": 4, "6": 2, "7 to 36": 19}, "modes_that_carry_the_most_heat": [{"branch": 3, "at": "q = (1/9, 0, −1/9)", "equivalent_wavevectors": 2, "frequency_cm-1": 36, "speed_km_per_s": 5.2, "lifetime_ps": 100, "percent_of_heat": 1.3}, {"branch": 3, "at": "q = (0, 0, 1/9)", "equivalent_wavevectors": 2, "frequency_cm-1": 35, "speed_km_per_s": 5.5, "lifetime_ps": 86, "percent_of_heat": 1.2}, {"branch": 3, "at": "q = (1/9, 0, 0)", "equivalent_wavevectors": 2, "frequency_cm-1": 34, "speed_km_per_s": 5.3, "lifetime_ps": 91, "percent_of_heat": 1.2}, {"branch": 1, "at": "q = (1/9, 0, 0)", "equivalent_wavevectors": 2, "frequency_cm-1": 17, "speed_km_per_s": 2.8, "lifetime_ps": 320, "percent_of_heat": 1.2}, {"branch": 3, "at": "q = (0, 1/9, 1/9)", "equivalent_wavevectors": 4, "frequency_cm-1": 46, "speed_km_per_s": 5.4, "lifetime_ps": 47, "percent_of_heat": 1.1}, {"branch": 3, "at": "q = (0, 1/9, 0)", "equivalent_wavevectors": 2, "frequency_cm-1": 35, "speed_km_per_s": 5.8, "lifetime_ps": 67, "percent_of_heat": 1.1}, {"branch": 1, "at": "q = (0, 1/9, 0)", "equivalent_wavevectors": 2, "frequency_cm-1": 16, "speed_km_per_s": 2.8, "lifetime_ps": 290, "percent_of_heat": 1.1}, {"branch": 3, "at": "q = (1/9, 1/9, 0)", "equivalent_wavevectors": 4, "frequency_cm-1": 46, "speed_km_per_s": 5.2, "lifetime_ps": 48, "percent_of_heat": 1.1}], "heat_capacity_weighted_anharmonic_linewidth_percent_of_frequency": 0.22, "cubic_forces_at_classical_thermal_displacements_percent_of_harmonic": 12, "four_phonon_percent_of_heat_carrying_phonons_scattering": 4, "tunnelling_percent_of_conductivity": 1}, "ground_state": {"method": "r²SCAN", "program": "dft", "energy_above_hull_meV_per_atom": 136, "magnetic_order": "none"}, "notes_on_the_results": {"notes": ["The direction of the lowest principal value lies 19° from the normal to b and c.", "The conductivity would be 5% higher without four-phonon scattering, and 2% lower in the relaxation-time approximation.", "Our own correction for the longest sound waves, which phono3py's mesh samples poorly, gives 8% of the conductivity.", "By the fitted force constants, the lowest optical mode at Γ is 94 cm⁻¹, with 62% of its kinetic energy on Te, 25% on As and 13% on Ru; and the lowest mode of the waves that double the cell, at q = (1/2, 0, 0), is 65 cm⁻¹, moving the atoms mostly along c, with 52% of its kinetic energy on Te, 28% on Ru and 20% on As. A mode can be low because its atoms are heavy, so these shares needn't show which atom is held most loosely.", "A separate calculation of its harmonic spectrum, by frozen waves, found no imaginary mode at its own wavevectors.", "The remaining notes are on the crystal's structure and ground state.", "The crystal lies 136 meV per atom above another structure of this formula, one from the Materials Project in space group P2_1/c too but with its atoms arranged differently.", "In r²SCAN, a gap as narrow as this crystal's is often half the real one, or less."]}, "run_times": {"this_property": ["Drawing of randomly displaced supercells: 1 s on 4 vCPUs (AMD EPYC).", "r²SCAN single point, 122 runs: from 17 s (36 atoms, 24 k-points) to 90 s (60 atoms, 72 k-points) on 16 vCPUs, summing to 78 min.", "r²SCAN DFPT permittivity and Born charges with their ground state (12 atoms, 180 k-points, further k-points of its own for the field's response): 2.2 min on 16 vCPUs (Intel Xeon).", "phono3py and FourPhonon, phonon Boltzmann transport with three-phonon scattering and randomly sampled four-phonon processes, after a fit of force constants to given forces (12 atoms, 729 three-phonon q-points): 8.5 min on 16 vCPUs (Intel Xeon).", "Together these used 24 vCPU-hours."]}}